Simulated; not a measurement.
{"formula": "V2Cr4C3P3", "space_group": "C2/c", "property": "orbital make-up of the electronic states", "method": {"name": "r²SCAN, with Löwdin's projections of the states", "program": "our DFT code", "known_error": "In our tests on 61 crystals, our DFT code and VASP agreed within 0.05 eV on a centre and 1 point on a share nine times in ten, but another choice of orbitals often changes a share by 10 to 60% of itself, and typically moves a centre by 0.1 eV, or by 0.3 for an early metal's d and 0.7 for a metal's p."}, "notes": ["Our DFT code projects the states on free atoms' orbitals, made orthogonal by Löwdin's method, and our own script averages over energy, so counts and shares are approximate.", "A shell's centre is the mean energy of the middle 80% of its filled states, over all its element's atoms, and its marks are the means around their 10% and 90% points. Its count includes its share of the bonds, so a formally empty shell has one too.", "Energies are from the Fermi level, and states are counted down to −17 eV. A shell may have gaps between its marks, so its centre is a mean and needn't be a level. Weight in a distant band can pull a mark far out, and the centre too.", "Densities of states are of both spins, and are converged to about 5%, except beside narrow peaks and in dips. Those at the Fermi level are averaged over about 0.1 eV, so beside a steep edge they take in its tail.", "The rest of the states lies in shells that aren't named, such as most elements' outer s, or in no orbital, as between the atoms. Most metals' empty p shells aren't projected on, so their neighbours' counts and shares take in part of that weight.", "The remaining notes are on the crystal's structure and ground state.", "r²SCAN puts the magnetic metals Cr, Fe and Co too low in energy beside many of their compounds, so one that has been made can seem unstable, most of all where that element is among its competing phases.", "r²SCAN can give a metal moments that are too large, or that the real one lacks, and can choose the wrong order."], "caution": "The crystal's structure or ground state is in some doubt; see the notes after the results.", "structure": {"cell": {"a": 9.142, "b": 5.285, "c": 11.273, "beta": 105.73}, "sites": [["V", "8f", 0.0508, 0.085, 0.8994], ["Cr", "8f", 0.1162, 0.4177, 0.0955], ["Cr", "8f", 0.2184, 0.4134, 0.4036], ["C", "4c", 0.25, 0.25, 0], ["C", "8f", 0.0821, 0.2468, 0.4997], ["P", "4e", 0, 0.5715, 0.25], ["P", "8f", 0.1717, 0.0873, 0.2501]], "relaxed_in": "r²SCAN", "starting_structure": "a calculated one from the Open Quantum Materials Database"}, "values": {"filled_shells": {"V 3d": {"electrons_per_atom": 3.9, "centre_eV": -3.11, "lower_mark_eV": -7.5, "upper_mark_eV": -0.5}, "Cr 3d": {"electrons_per_atom": 5.1, "centre_eV": -2.92, "lower_mark_eV": -7.1, "upper_mark_eV": -0.5}, "C 2p": {"electrons_per_atom": 3.3, "centre_eV": -4.6, "lower_mark_eV": -6.5, "upper_mark_eV": -2.5}, "P 3p": {"electrons_per_atom": 3.6, "centre_eV": -4.4, "lower_mark_eV": -7.4, "upper_mark_eV": -1.6}}, "states_at_the_fermi_level_per_eV_per_atom": 0.5, "mean_states_per_eV_per_atom_in_ranges_from_the_fermi_level": {"−1.5 to 0 eV": 0.56, "−0.3 to 0 eV": 0.5, "0 to 0.3 eV": 0.55, "0 to 1.5 eV": 0.67}, "shares_at_the_fermi_level_percent": {"Cr 3d": 54, "V 3d": 30, "P 3p": 7, "C 2p": 5, "the rest": 4}, "states_at_the_fermi_level_per_eV_per_atom_of_its_element": {"V 3d": 0.89, "Cr 3d": 0.81, "C 2p": 0.096, "P 3p": 0.15}}, "ground_state": {"method": "r²SCAN", "program": "our DFT code", "energy_above_hull_meV_per_atom": 105, "magnetic_order": "antiferromagnetic"}, "notes_on_the_results": {"notes": ["Within 1.5 eV of the Fermi level the density of states, per eV and atom and averaged over about 0.1 eV, is highest (0.82) at +1.30 eV. Within 1.5 eV of the Fermi level it is lowest (0.48) at −0.10 eV.", "The remaining notes are on the crystal's structure and ground state.", "In its magnetic order, a distortion shifts atoms by up to 0.02 Å, which is averaged out in the structure that is given."]}, "run_times": {"this_property": ["Our DFT code, r²SCAN single point with density of states (48 atoms, 112 k-points, 624-point k-mesh for the density of states, spin-polarised): 13 min on 16 vCPUs (Intel Xeon)."]}}